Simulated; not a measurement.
{"formula": "Sr4Mg3F14", "space_group": "P-62m", "property": "relaxed structure and formation energy", "method": {"name": "r²SCAN", "program": "dft", "known_error": "On oxides and halides in our tests, it missed measured formation enthalpies by 0.07 eV per atom and volumes by 1% on average. Its competing phases and elements may have used any of our builds. Put on one zero, their energies agreed within 0.13 meV per atom in nine of ten, but about one magnetic run in fifty ended in another state."}, "notes": ["A learned potential took the relaxation's first steps, and DFT finished it. No distortion of lower symmetry was looked for, except any that an order of spins or orbitals brings, so the crystal may be unstable against one.", "The hull is built from a list of measured and predicted phases of these elements, in the same method. Most of those were relaxed by a learned potential and then loosely by DFT, which in a few left the potential's cell as it was.", "A label such as Sr1 counts that element's sites, in the structure's order.", "The formation energy is relative to fcc Sr (ferromagnetic in r²SCAN, unlike the real metal; the moments lower that metal by about 8 meV per Sr atom), hcp Mg and F₂ molecules.", "Our list of phases has no other structure of this formula, so none was compared.", "The gap of a halide in r²SCAN is typically 25 to 35% too narrow, by our tests."], "values": {"formation_energy_eV_per_atom": -4.042, "energy_above_hull_meV_per_atom": 25, "cohesive_energy_eV_per_atom": 5.21, "band_gap_eV": 7.92, "gap_is_direct": true, "least_direct_gap_eV": 7.92, "density_g_per_cm3": 4.14, "volume_Å3_per_atom": 13.17, "magnetic_order": "none", "dimensions_of_bonding": 3, "is_polar": false, "nearest_neighbours_Å": {"Mg–F": 1.94, "Sr–F": 2.46}, "neighbours": {"Sr1": "9 F (3 at 2.48 and 6 at 2.67 Å)", "Sr2": "9 F (3 at 2.46, 3 at 2.48 and 3 at 2.62 Å) [SrF₉ tricapped trigonal prism]", "Mg": "7 F (4 at 1.94, 1 at 1.97 and 2 at 2.67 Å) [distorted MgF₇ pentagonal bipyramid]", "F1": "3 Mg at 1.94 Å", "F2": "4 Sr (2 at 2.46 and 2 at 2.48 Å)", "F3": "3 Mg (1 at 1.97 and 2 at 2.67 Å) and 2 Sr at 2.48 Å", "F4": "1 Mg at 1.94 Å and 3 Sr (1 at 2.62 and 2 at 2.67 Å)"}, "shortest_distances_of_other_pairs_Å": {"Mg–Mg": 3.37, "Sr–Sr": 3.41, "Sr–Mg": 3.61}, "lowest_mixture_of_other_formulas": [{"formula": "SrF2", "space_group": "Fm-3m", "share_of_atoms": 0.571, "formation_energy_eV_per_atom": -4.24, "structure_is_from": "the Materials Project"}, {"formula": "MgF2", "space_group": "P4_2/mnm", "share_of_atoms": 0.429, "formation_energy_eV_per_atom": -3.835, "structure_is_from": "the Materials Project"}], "energy_above_that_mixture_meV_per_atom": 25}, "structure": {"cell": {"a": 6.674, "c": 7.169}, "sites": [["Sr", "2c", "1/3", "2/3", 0], ["Sr", "2e", 0, 0, 0.2377], ["Mg", "3g", 0.4619, 0, 0.5], ["F", "2d", "1/3", "2/3", 0.5], ["F", "3f", 0.7345, 0, 0], ["F", "3g", 0.7571, 0, 0.5], ["F", "6i", 0.3928, 0, 0.2369]], "relaxed_in": "r²SCAN", "before_relaxation": {"source": "a guess, made by putting other elements into another crystal's structure, and relaxing or resizing it with learned potentials", "space_group": "P-62m", "cell": {"a": 6.696, "c": 7.117}, "sites": [["Sr", "2c", "1/3", "2/3", 0], ["Sr", "2e", 0, 0, 0.2378], ["Mg", "3g", 0.4637, 0, 0.5], ["F", "2d", "1/3", "2/3", 0.5], ["F", "3f", 0.7337, 0, 0], ["F", "3g", 0.757, 0, 0.5], ["F", "6i", 0.393, 0, 0.2369]]}}, "notes_on_the_results": {"notes": ["Through its 9 F, Sr1 shares faces with 3 Sr, edges with 6 Sr, and corners with 6 Mg. Through its 9 F, Sr2 shares faces with 2 Sr and 3 Mg, edges with 6 Sr, and corners with 3 Mg. Through its 7 F, Mg shares faces with 2 Sr, edges with 4 Mg, and corners with 6 Sr and 2 Mg.", "The relaxed crystal is itself among the listed phases, one built by analogy.", "No moments survive from a start with parallel spins.", "The band gap is direct, at Γ."]}, "run_times": {"relaxation_and_ground_state": ["The learned potential PET-MAD, first guess at the structure, which DFT may not use (21 atoms): 15 s on 4 vCPUs (AMD EPYC).", "r²SCAN single point, 2 runs (21 atoms): 23 s (4×4×4 k-mesh, spin-polarised) and 26 s (6×6×6 k-mesh) on 4 vCPUs (AMD EPYC).", "r²SCAN relaxation (21 atoms, 4×4×4 k-mesh, 6 steps): 22 s on 4 vCPUs (AMD EPYC).", "r²SCAN single point with band energies, 2 runs (21 atoms, 4×4×4 k-mesh): 14 s (bands at 3 k-points) and 18 s (bands at 28 k-points) on 4 vCPUs (AMD EPYC).", "Together these used 7.9 vCPU-minutes."]}}